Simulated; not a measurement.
{"formula": "BaHI3O9", "space_group": "P2_1/c", "property": "effective masses", "method": {"name": "r²SCAN without spin–orbit coupling or phonons, as the bare bands' conductivity masses, averaged over each edge's carriers at 300 K", "program": "The DFT code and BoltzTraP2 26.3.1", "known_error": "We have no test on bands as narrow as its holes', whose masses depend strongly on the functional, and whose real carriers often hop as small polarons, while in our tests the electrons' masses of 12 semiconductors were 8% off HSE06's."}, "notes": ["A carrier's mass is the harmonic mean over directions.", "The distance to the next band is the least at one k-point, among the states within 0.1 eV of the edge.", "Spin–orbit coupling on its heavy atoms can change the masses markedly.", "Coordinates of k are in the reciprocal axes of the conventional cell.", "The remaining notes are on the crystal's structure and ground state.", "The gap in r²SCAN is typically 20 to 30% too narrow, by our tests.", "With spin–orbit coupling a gap in r²SCAN is usually too narrow, so it needn't be nearer the real one than the gap without."], "caution": "The crystal's structure or ground state is in some doubt; see the notes after the results.", "structure": {"cell": {"a": 7.793, "b": 8.038, "c": 13.849, "beta": 92.76}, "sites": [["Ba", "4e", 0.1513, 0.2041, 0.001], ["H", "4e", 0.2817, 0.6635, 0.6759], ["I", "4e", 0.0299, 0.5095, 0.2318], ["I", "4e", 0.3219, 0.6696, 0.9667], ["I", "4e", 0.4335, 0.2054, 0.2715], ["O", "4e", 0.0071, 0.1889, 0.6701], ["O", "4e", 0.0527, 0.5469, 0.6526], ["O", "4e", 0.1623, 0.1031, 0.3287], ["O", "4e", 0.1804, 0.5526, 0.0415], ["O", "4e", 0.2329, 0.6277, 0.4874], ["O", "4e", 0.3375, 0.7019, 0.7367], ["O", "4e", 0.3378, 0.1005, 0.8045], ["O", "4e", 0.4031, 0.2152, 0.1421], ["O", "4e", 0.485, 0.1758, 0.4524]], "relaxed_in": "r²SCAN", "starting_structure": "a measured one from the Crystallography Open Database"}, "values": {"electron_mass_mₑ": 1.9, "electron_masses_by_direction_mₑ": {"at 8° from [10−1]": 1.1, "along b": 2.3, "at 20° from the normal to the bc plane": 5.1}, "electron_density_of_states_mass_mₑ": 2.6, "effective_density_of_conduction_states_at_300_K_per_cm3": 1.1e+20, "conduction_bottom_at": "near k = (0.16, 0, 0.11)", "distance_to_the_next_conduction_band_eV": 0.03, "hole_mass_mₑ": 4.9, "hole_masses_by_direction_mₑ": {"normal to the bc plane": 3.5, "along b": 4.2, "along c": 12}, "hole_density_of_states_mass_mₑ": 5.7, "effective_density_of_valence_states_at_300_K_per_cm3": 3.4e+20, "valence_top_at": "zone-boundary point k = (0.5, 0, 0)", "distance_to_the_next_valence_band_eV": 0.0}, "ground_state": {"method": "r²SCAN", "program": "dft", "energy_above_hull_meV_per_atom": 0, "magnetic_order": "none"}, "notes_on_the_results": {"notes": ["The remaining notes are on the crystal's structure and ground state.", "The ground state's band edges weren't searched for again with spin–orbit coupling, so its gap with that may be too wide."]}, "run_times": {"this_property": ["r²SCAN single point with band energies, 6 runs (56 atoms, 12 k-points): from 13 s (bands at 1 k-point) to 4.4 min (bands at 320 k-points) on 16 vCPUs (Intel Xeon), summing to 12 min.", "BoltzTraP2, band interpolation and Boltzmann transport (56 atoms, 17 bands, 445 irreducible k-points): 7 s on 4 vCPUs (AMD EPYC).", "Together these used 3.2 vCPU-hours."]}}